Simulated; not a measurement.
{"formula": "YScPt4Ga2", "space_group": "P-6m2", "property": "plasma frequency and Fermi velocity", "method": {"name": "r²SCAN", "program": "The DFT code and BoltzTraP2 26.3.1", "known_error": "In our tests on 28 metals, its plasma frequencies missed the measured ones by 13% in the median and were mostly too high, most of all in the magnets Fe and FeSn, at 1.7 and 2.6 times the measured."}, "notes": ["BoltzTraP2 interpolated the bands from 135 irreducible k-points. The sums over the Fermi surface are at 300 K, without spin–orbit coupling. The plasma frequency is Drude's, unscreened. All electrons are taken to have one mean free path λ, which isn't calculated. Correlations that make electrons heavier are left out."], "structure": {"cell": {"a": 4.305, "c": 8.908}, "sites": [["Y", "1a", 0, 0, 0], ["Sc", "1d", "1/3", "2/3", 0.5], ["Pt", "2g", 0, 0, 0.3442], ["Pt", "2h", "1/3", "2/3", 0.1739], ["Ga", "2i", "2/3", "1/3", 0.2567]], "relaxed_in": "r²SCAN", "starting_structure": "a calculated one from the Open Quantum Materials Database"}, "values": {"plasma_frequency_eV": 4.72, "rms_fermi_velocity_1e5_m_per_s": 5.57, "resistivity_times_mean_free_path_1e-16_ohm_m2": 13.6, "lowest_plasma_frequency_eV": 3.53, "highest_plasma_frequency_eV": 5.21, "resistivity_times_mean_free_path_along_best_axis_1e-16_ohm_m2": 11.4, "resistivity_times_mean_free_path_along_worst_axis_1e-16_ohm_m2": 22.0}, "ground_state": {"method": "r²SCAN", "program": "dft", "energy_above_hull_meV_per_atom": 20, "magnetic_order": "none"}, "notes_on_the_results": {"notes": ["The plasma frequency is 5.21 eV in the ab plane and 3.53 along c, with a root mean square of 4.72. On their own k-mesh, these sums have 0.49 states per eV and atom at the Fermi level.", "The resistivity times λ is 11.4 × 10⁻¹⁶ Ω m² in the ab plane and 22.0 along c, with a harmonic mean of 13.6."]}, "run_times": {"this_property": ["r²SCAN single point with band energies, 2 runs (8 atoms, 405 k-points): 17 s (bands at 64 k-points) and 33 s (bands at 135 k-points) on 4 vCPUs (AMD EPYC).", "r²SCAN single point with band energies (8 atoms, 405 k-points, bands at 320 k-points): 22 s on 16 vCPUs (AMD EPYC).", "BoltzTraP2, band interpolation and Boltzmann transport, 2 runs (8 atoms, 5 bands): 7 s (64 irreducible k-points) and 8 s (135 irreducible k-points) on 4 vCPUs (AMD EPYC).", "Together these used 10 vCPU-minutes."]}}